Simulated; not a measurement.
{"formula": "NaBN2H6", "space_group": "P2_1/c", "property": "orbital make-up of the electronic states", "method": {"name": "r²SCAN, with Löwdin's projections of the states", "program": "our DFT code", "known_error": "In our tests on 61 crystals, our DFT code and VASP agreed within 0.05 eV on a centre and 1 point on a share nine times in ten, but another choice of orbitals often changes a share by 10 to 60% of itself, and typically moves a centre by 0.1 eV, or by 0.3 for an early metal's d and 0.7 for a metal's p."}, "notes": ["Our DFT code projects the states on free atoms' orbitals, made orthogonal by Löwdin's method, and our own script averages over energy, so counts and shares are approximate.", "A shell's centre is the mean energy of the middle 80% of its filled states, over all its element's atoms, and its marks are the means around their 10% and 90% points. Its count includes its share of the bonds, so a formally empty shell has one too.", "What a shell has below the lowest energy that is counted, as in the 2s bands of N, O and F, is left out, so its count can be short.", "Energies are from the valence-band top, and states are counted down to −12 eV. A shell may have gaps between its marks, so its centre is a mean and needn't be a level. Weight in a distant band can pull a mark far out, and the centre too.", "The shares of the highest filled and the lowest empty state are means over any states that are degenerate with them. Those within 0.3 eV can differ, since a flatter band nearby can outweigh that state.", "The remaining notes are on the crystal's structure and ground state.", "The gap in r²SCAN is typically 20 to 30% too narrow, by our tests."], "caution": "Some of these results are doubtful; see the notes after them.", "structure": {"cell": {"a": 5.032, "b": 7.804, "c": 10.152, "beta": 116.59}, "sites": [["Na", "4e", 0.1423, 0.0921, 0.3278], ["B", "4e", 0.1556, 0.737, 0.9589], ["N", "4e", 0.0693, 0.6936, 0.5756], ["N", "4e", 0.3103, 0.6005, 0.692], ["H", "4e", 0.0652, 0.1775, 0.6453], ["H", "4e", 0.0989, 0.1074, 0.9686], ["H", "4e", 0.2671, 0.6498, 0.4117], ["H", "4e", 0.3427, 0.6228, 0.0126], ["H", "4e", 0.4298, 0.6872, 0.7713], ["H", "4e", 0.452, 0.5575, 0.652]], "relaxed_in": "r²SCAN", "starting_structure": "a measured one from the Crystallography Open Database"}, "values": {"filled_shells": {"B 2p": {"electrons_per_atom": 2.4, "centre_eV": -2.84, "lower_mark_eV": -5.1, "upper_mark_eV": -1.3}, "N 2p": {"electrons_per_atom": 3.8, "centre_eV": -4.16, "lower_mark_eV": -7.7, "upper_mark_eV": -0.3}, "H 1s": {"electrons_per_atom": 0.8, "centre_eV": -4.12, "lower_mark_eV": -7.9, "upper_mark_eV": -0.8}}, "shares_within_0.3_eV_of_the_valence_band_top_percent": {"N 2p": 63, "H 1s": 24, "B 2p": 6, "the rest": 7}, "shares_within_0.3_eV_of_the_conduction_band_bottom_percent": {"H 1s": 20, "B 2p": 11, "N 2p": 8, "the rest": 61}, "shares_of_the_highest_filled_state_percent": {"N 2p": 63, "H 1s": 25, "B 2p": 7, "the rest": 6}, "shares_of_the_lowest_empty_state_percent": {"H 1s": 18, "B 2p": 11, "N 2p": 7, "the rest": 64}}, "ground_state": {"method": "r²SCAN", "program": "our DFT code", "energy_above_hull_meV_per_atom": 218, "magnetic_order": "none"}, "notes_on_the_results": {"notes": ["The rest of the states lies in shells that aren't named, such as most elements' outer s, or in no orbital, as between the atoms. At the conduction-band bottom it is so large that the named shells are a poor description. Most metals' empty p shells aren't projected on, so their neighbours' counts and shares take in part of that weight."]}, "run_times": {"this_property": ["Our DFT code, r²SCAN single point with density of states (40 atoms, 60 k-points, 462-point k-mesh for the density of states): 32 s on 16 vCPUs (AMD EPYC)."]}}